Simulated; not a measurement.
{"formula": "CaY2S4", "space_group": "Pnma", "property": "shifts of the vibrations at Γ with pressure", "method": {"name": "harmonic modes at Γ, from force constants by perturbation theory in r²SCAN, in cells with 2% less and more volume, with the shape and atoms relaxed", "program": "The DFT code, with our own scripts for the modes and their slopes", "known_error": "In our tests on 14 insulators without moments, half of 62 measured slopes, all under 10 cm⁻¹ per GPa, were met within 0.4, and nine in ten within 1.1."}, "notes": ["A Grüneisen parameter is −d ln ν/d ln V, and a slope is that times the frequency over the bulk modulus, both at zero pressure and 0 K.", "Under 50 cm⁻¹ neither a Grüneisen parameter nor a slope counts as a value, since a small error in the forces can change them much.", "In our tests, two codes' Grüneisen parameters differed by up to 0.15 for lines above 170 cm⁻¹, and mostly by up to 0.4 for those from 90 to 150, and none under 90 was compared. For a line near 90 cm⁻¹ that pressure softens fast, they were −5.9 and −4.4.", "Polar modes are taken at their transverse frequencies.", "The remaining notes are on the crystal's structure and ground state.", "The gap in r²SCAN is typically 20 to 30% too narrow, by our tests."], "caution": "The crystal's structure or ground state is in some doubt; see the notes after the results.", "values": {"highest_mode_slope_cm-1_per_GPa": 5.2, "highest_mode_gruneisen_parameter": 1.01, "least_gruneisen_parameter_of_modes_from_50_cm-1": -0.9, "modes": [{"frequency_cm-1": 41, "symmetry": "Au", "allowed_in": "neither Raman nor infrared", "gruneisen_parameter": null, "slope_cm-1_per_GPa": null, "kinetic_energy_and_motion": "Y 58%, S 35%"}, {"frequency_cm-1": 64, "symmetry": "Ag", "allowed_in": "Raman", "gruneisen_parameter": -0.9, "slope_cm-1_per_GPa": -0.9, "kinetic_energy_and_motion": "Y 60%, S 29%"}, {"frequency_cm-1": 66, "symmetry": "B1g", "allowed_in": "Raman", "gruneisen_parameter": 1.7, "slope_cm-1_per_GPa": 1.7, "kinetic_energy_and_motion": "Y 70%, S 29%"}, {"frequency_cm-1": 70, "symmetry": "B1u", "allowed_in": "infrared", "gruneisen_parameter": 0.3, "slope_cm-1_per_GPa": 0.3, "kinetic_energy_and_motion": "Y 64%, S 28%"}, {"frequency_cm-1": 70, "symmetry": "B3g", "allowed_in": "Raman", "gruneisen_parameter": 1.4, "slope_cm-1_per_GPa": 1.5, "kinetic_energy_and_motion": "Y 72%, S 28%"}, {"frequency_cm-1": 79, "symmetry": "Ag", "allowed_in": "Raman", "gruneisen_parameter": 0.4, "slope_cm-1_per_GPa": 0.5, "kinetic_energy_and_motion": "Y 56%, S 26%, Ca 18%"}, {"frequency_cm-1": 79, "symmetry": "B3u", "allowed_in": "infrared", "gruneisen_parameter": 1.0, "slope_cm-1_per_GPa": 1.2, "kinetic_energy_and_motion": "Y 66%, S 28%"}, {"frequency_cm-1": 80, "symmetry": "B2g", "allowed_in": "Raman", "gruneisen_parameter": -0.3, "slope_cm-1_per_GPa": -0.4, "kinetic_energy_and_motion": "Y 72%, S 22%"}, {"frequency_cm-1": 80, "symmetry": "Au", "allowed_in": "neither Raman nor infrared", "gruneisen_parameter": 1.2, "slope_cm-1_per_GPa": 1.4, "kinetic_energy_and_motion": "Y 73%, S 26%"}, {"frequency_cm-1": 83, "symmetry": "Ag", "allowed_in": "Raman", "gruneisen_parameter": 0.6, "slope_cm-1_per_GPa": 0.7, "kinetic_energy_and_motion": "Y 74%, S 21%"}, {"frequency_cm-1": 85, "symmetry": "B2u", "allowed_in": "infrared", "gruneisen_parameter": 0.5, "slope_cm-1_per_GPa": 0.6, "kinetic_energy_and_motion": "Y 73%, S 23%"}, {"frequency_cm-1": 93, "symmetry": "B1u", "allowed_in": "infrared", "gruneisen_parameter": 0.8, "slope_cm-1_per_GPa": 1.1, "kinetic_energy_and_motion": "S 42%, Y 36%, Ca 22%"}, {"frequency_cm-1": 94, "symmetry": "B3u", "allowed_in": "infrared", "gruneisen_parameter": 0.8, "slope_cm-1_per_GPa": 1.1, "kinetic_energy_and_motion": "Y 54%, S 23%, Ca 23%"}, {"frequency_cm-1": 94, "symmetry": "B3g", "allowed_in": "Raman", "gruneisen_parameter": 0.7, "slope_cm-1_per_GPa": 0.9, "kinetic_energy_and_motion": "Y 70%, S 21%"}, {"frequency_cm-1": 94, "symmetry": "B1g", "allowed_in": "Raman", "gruneisen_parameter": 0.3, "slope_cm-1_per_GPa": 0.4, "kinetic_energy_and_motion": "Y 66%, S 21%"}, {"frequency_cm-1": 107, "symmetry": "B2g", "allowed_in": "Raman", "gruneisen_parameter": 1.4, "slope_cm-1_per_GPa": 2.2, "kinetic_energy_and_motion": "Y 64%, S 22%"}, {"frequency_cm-1": 119, "symmetry": "B3u", "allowed_in": "infrared", "gruneisen_parameter": 1.7, "slope_cm-1_per_GPa": 3.1, "kinetic_energy_and_motion": "S 37%, Y 33%, Ca 30%"}, {"frequency_cm-1": 119, "symmetry": "B2g", "allowed_in": "Raman", "gruneisen_parameter": 0.9, "slope_cm-1_per_GPa": 1.7, "kinetic_energy_and_motion": "Y 66%, S 29%"}, {"frequency_cm-1": 121, "symmetry": "Au", "allowed_in": "neither Raman nor infrared", "gruneisen_parameter": 2.6, "slope_cm-1_per_GPa": 4.8, "kinetic_energy_and_motion": "Ca 77%; stretches Ca–S"}, {"frequency_cm-1": 128, "symmetry": "B2u", "allowed_in": "infrared", "gruneisen_parameter": 3.1, "slope_cm-1_per_GPa": 5.9, "kinetic_energy_and_motion": "Ca 70%, Y 26%; stretches Ca–S"}, {"frequency_cm-1": 128, "symmetry": "B3g", "allowed_in": "Raman", "gruneisen_parameter": 2.6, "slope_cm-1_per_GPa": 5.0, "kinetic_energy_and_motion": "Ca 82%; stretches Ca–S"}, {"frequency_cm-1": 131, "symmetry": "B1g", "allowed_in": "Raman", "gruneisen_parameter": 2.9, "slope_cm-1_per_GPa": 5.7, "kinetic_energy_and_motion": "Ca 79%, Y 18%; stretches Ca–S"}, {"frequency_cm-1": 143, "symmetry": "B1u", "allowed_in": "infrared", "gruneisen_parameter": 1.4, "slope_cm-1_per_GPa": 3.0, "kinetic_energy_and_motion": "Y 34%, Ca 34%, S 31%"}, {"frequency_cm-1": 143, "symmetry": "B2g", "allowed_in": "Raman", "gruneisen_parameter": 1.4, "slope_cm-1_per_GPa": 3.1, "kinetic_energy_and_motion": "Y 51%, S 26%, Ca 23%"}, {"frequency_cm-1": 147, "symmetry": "B1u", "allowed_in": "infrared", "gruneisen_parameter": 1.5, "slope_cm-1_per_GPa": 3.3, "kinetic_energy_and_motion": "Y 69%, Ca 19%"}, {"frequency_cm-1": 152, "symmetry": "Ag", "allowed_in": "Raman", "gruneisen_parameter": 2.2, "slope_cm-1_per_GPa": 5.2, "kinetic_energy_and_motion": "Ca 56%, S 32%; stretches Ca–S"}, {"frequency_cm-1": 161, "symmetry": "B3u", "allowed_in": "infrared", "gruneisen_parameter": 1.3, "slope_cm-1_per_GPa": 3.1, "kinetic_energy_and_motion": "Y 60%, S 31%"}, {"frequency_cm-1": 164, "symmetry": "Ag", "allowed_in": "Raman", "gruneisen_parameter": 1.8, "slope_cm-1_per_GPa": 4.4, "kinetic_energy_and_motion": "Y 47%, S 31%, Ca 22%"}, {"frequency_cm-1": 170, "symmetry": "B1u", "allowed_in": "infrared", "gruneisen_parameter": 1.96, "slope_cm-1_per_GPa": 5.0, "kinetic_energy_and_motion": "S 54%, Y 25%, Ca 21%; stretches Ca–S"}, {"frequency_cm-1": 172, "symmetry": "B2g", "allowed_in": "Raman", "gruneisen_parameter": 1.52, "slope_cm-1_per_GPa": 4.0, "kinetic_energy_and_motion": "Ca 72%, S 21%; stretches Ca–S"}, {"frequency_cm-1": 175, "symmetry": "B3u", "allowed_in": "infrared", "gruneisen_parameter": 1.67, "slope_cm-1_per_GPa": 4.4, "kinetic_energy_and_motion": "S 64%, Ca 30%; stretches Ca–S"}, {"frequency_cm-1": 178, "symmetry": "Ag", "allowed_in": "Raman", "gruneisen_parameter": 1.34, "slope_cm-1_per_GPa": 3.6, "kinetic_energy_and_motion": "S 61%, Ca 28%; stretches Ca–S"}, {"frequency_cm-1": 179, "symmetry": "B2g", "allowed_in": "Raman", "gruneisen_parameter": 1.16, "slope_cm-1_per_GPa": 3.1, "kinetic_energy_and_motion": "S 57%, Y 22%, Ca 21%"}, {"frequency_cm-1": 192, "symmetry": "B3u", "allowed_in": "infrared", "gruneisen_parameter": 1.98, "slope_cm-1_per_GPa": 5.7, "kinetic_energy_and_motion": "Ca 55%, S 35%; stretches Ca–S"}, {"frequency_cm-1": 193, "symmetry": "B1u", "allowed_in": "infrared", "gruneisen_parameter": 1.78, "slope_cm-1_per_GPa": 5.2, "kinetic_energy_and_motion": "Ca 59%, S 32%; stretches Ca–S"}, {"frequency_cm-1": 193, "symmetry": "Au", "allowed_in": "neither Raman nor infrared", "gruneisen_parameter": 1.75, "slope_cm-1_per_GPa": 5.1, "kinetic_energy_and_motion": "S 77%, Y 22%; stretches Y–S"}, {"frequency_cm-1": 195, "symmetry": "B2g", "allowed_in": "Raman", "gruneisen_parameter": 1.31, "slope_cm-1_per_GPa": 3.8, "kinetic_energy_and_motion": "S 62%, Ca 30%; stretches Ca–S"}, {"frequency_cm-1": 195, "symmetry": "B1g", "allowed_in": "Raman", "gruneisen_parameter": 1.76, "slope_cm-1_per_GPa": 5.2, "kinetic_energy_and_motion": "S 81%, Y 19%; stretches Y–S"}, {"frequency_cm-1": 198, "symmetry": "B3g", "allowed_in": "Raman", "gruneisen_parameter": 1.87, "slope_cm-1_per_GPa": 5.6, "kinetic_energy_and_motion": "S 78%, Y 20%; stretches Y–S"}, {"frequency_cm-1": 199, "symmetry": "B2u", "allowed_in": "infrared", "gruneisen_parameter": 1.81, "slope_cm-1_per_GPa": 5.4, "kinetic_energy_and_motion": "S 85%; stretches Y–S"}, {"frequency_cm-1": 205, "symmetry": "B1u", "allowed_in": "infrared", "gruneisen_parameter": 2.04, "slope_cm-1_per_GPa": 6.3, "kinetic_energy_and_motion": "S 70%, Y 29%; stretches Y–S"}, {"frequency_cm-1": 211, "symmetry": "Ag", "allowed_in": "Raman", "gruneisen_parameter": 1.27, "slope_cm-1_per_GPa": 4.0, "kinetic_energy_and_motion": "S 67%, Ca 27%; stretches Ca–S and Y–S"}, {"frequency_cm-1": 213, "symmetry": "B2u", "allowed_in": "infrared", "gruneisen_parameter": 1.35, "slope_cm-1_per_GPa": 4.3, "kinetic_energy_and_motion": "S 73%, Y 26%; stretches Y–S"}, {"frequency_cm-1": 214, "symmetry": "Au", "allowed_in": "neither Raman nor infrared", "gruneisen_parameter": 1.33, "slope_cm-1_per_GPa": 4.3, "kinetic_energy_and_motion": "S 73%, Y 27%; stretches Y–S"}, {"frequency_cm-1": 215, "symmetry": "Ag", "allowed_in": "Raman", "gruneisen_parameter": 1.74, "slope_cm-1_per_GPa": 5.6, "kinetic_energy_and_motion": "S 77%, Y 19%; stretches Y–S"}, {"frequency_cm-1": 217, "symmetry": "B2g", "allowed_in": "Raman", "gruneisen_parameter": 1.31, "slope_cm-1_per_GPa": 4.3, "kinetic_energy_and_motion": "S 68%, Y 19%"}, {"frequency_cm-1": 217, "symmetry": "B1g", "allowed_in": "Raman", "gruneisen_parameter": 1.29, "slope_cm-1_per_GPa": 4.2, "kinetic_energy_and_motion": "S 84%, Y 16%; stretches Y–S"}, {"frequency_cm-1": 217, "symmetry": "B3g", "allowed_in": "Raman", "gruneisen_parameter": 1.22, "slope_cm-1_per_GPa": 4.0, "kinetic_energy_and_motion": "S 88%; stretches Y–S"}, {"frequency_cm-1": 220, "symmetry": "B3u", "allowed_in": "infrared", "gruneisen_parameter": 1.49, "slope_cm-1_per_GPa": 5.0, "kinetic_energy_and_motion": "S 66%, Y 28%; stretches Y–S"}, {"frequency_cm-1": 223, "symmetry": "B1u", "allowed_in": "infrared", "gruneisen_parameter": 1.34, "slope_cm-1_per_GPa": 4.5, "kinetic_energy_and_motion": "S 85%; stretches Y–S"}, {"frequency_cm-1": 225, "symmetry": "Ag", "allowed_in": "Raman", "gruneisen_parameter": 1.52, "slope_cm-1_per_GPa": 5.2, "kinetic_energy_and_motion": "S 47%, Y 36%, Ca 16%"}, {"frequency_cm-1": 225, "symmetry": "B3g", "allowed_in": "Raman", "gruneisen_parameter": 1.63, "slope_cm-1_per_GPa": 5.5, "kinetic_energy_and_motion": "S 89%; stretches Y–S"}, {"frequency_cm-1": 226, "symmetry": "B3u", "allowed_in": "infrared", "gruneisen_parameter": 1.13, "slope_cm-1_per_GPa": 3.9, "kinetic_energy_and_motion": "S 77%, Y 16%; stretches Y–S"}, {"frequency_cm-1": 226, "symmetry": "B1g", "allowed_in": "Raman", "gruneisen_parameter": 1.58, "slope_cm-1_per_GPa": 5.4, "kinetic_energy_and_motion": "S 96%; stretches Y–S"}, {"frequency_cm-1": 229, "symmetry": "B2u", "allowed_in": "infrared", "gruneisen_parameter": 1.61, "slope_cm-1_per_GPa": 5.5, "kinetic_energy_and_motion": "S 91%; stretches Y–S and Ca–S"}, {"frequency_cm-1": 230, "symmetry": "B2u", "allowed_in": "infrared", "gruneisen_parameter": 1.79, "slope_cm-1_per_GPa": 6.2, "kinetic_energy_and_motion": "S 86%; stretches Y–S and Ca–S"}, {"frequency_cm-1": 230, "symmetry": "Au", "allowed_in": "neither Raman nor infrared", "gruneisen_parameter": 1.53, "slope_cm-1_per_GPa": 5.3, "kinetic_energy_and_motion": "S 95%; stretches Y–S"}, {"frequency_cm-1": 231, "symmetry": "B1u", "allowed_in": "infrared", "gruneisen_parameter": 1.41, "slope_cm-1_per_GPa": 4.9, "kinetic_energy_and_motion": "S 85%; stretches Y–S"}, {"frequency_cm-1": 232, "symmetry": "B2g", "allowed_in": "Raman", "gruneisen_parameter": 1.19, "slope_cm-1_per_GPa": 4.2, "kinetic_energy_and_motion": "S 89%; stretches Y–S"}, {"frequency_cm-1": 233, "symmetry": "Au", "allowed_in": "neither Raman nor infrared", "gruneisen_parameter": 1.95, "slope_cm-1_per_GPa": 6.8, "kinetic_energy_and_motion": "S 83%; stretches Ca–S and Y–S"}, {"frequency_cm-1": 239, "symmetry": "Ag", "allowed_in": "Raman", "gruneisen_parameter": 1.16, "slope_cm-1_per_GPa": 4.2, "kinetic_energy_and_motion": "S 82%, Y 16%; stretches Y–S"}, {"frequency_cm-1": 239, "symmetry": "B1g", "allowed_in": "Raman", "gruneisen_parameter": 1.83, "slope_cm-1_per_GPa": 6.6, "kinetic_energy_and_motion": "S 85%; stretches Y–S and Ca–S"}, {"frequency_cm-1": 239, "symmetry": "B3g", "allowed_in": "Raman", "gruneisen_parameter": 1.81, "slope_cm-1_per_GPa": 6.5, "kinetic_energy_and_motion": "S 88%; stretches Y–S and Ca–S"}, {"frequency_cm-1": 245, "symmetry": "B3u", "allowed_in": "infrared", "gruneisen_parameter": 1.43, "slope_cm-1_per_GPa": 5.3, "kinetic_energy_and_motion": "S 66%, Y 33%; stretches Y–S"}, {"frequency_cm-1": 248, "symmetry": "B3u", "allowed_in": "infrared", "gruneisen_parameter": 1.88, "slope_cm-1_per_GPa": 7.0, "kinetic_energy_and_motion": "S 84%; stretches Y–S"}, {"frequency_cm-1": 252, "symmetry": "B2g", "allowed_in": "Raman", "gruneisen_parameter": 1.52, "slope_cm-1_per_GPa": 5.8, "kinetic_energy_and_motion": "S 80%, Y 19%; stretches Y–S"}, {"frequency_cm-1": 263, "symmetry": "B2g", "allowed_in": "Raman", "gruneisen_parameter": 1.45, "slope_cm-1_per_GPa": 5.7, "kinetic_energy_and_motion": "S 92%; stretches Y–S"}, {"frequency_cm-1": 267, "symmetry": "Ag", "allowed_in": "Raman", "gruneisen_parameter": 1.26, "slope_cm-1_per_GPa": 5.1, "kinetic_energy_and_motion": "S 76%, Y 21%; stretches Y–S"}, {"frequency_cm-1": 272, "symmetry": "Ag", "allowed_in": "Raman", "gruneisen_parameter": 1.2, "slope_cm-1_per_GPa": 4.9, "kinetic_energy_and_motion": "S 63%, Y 32%; stretches Y–S"}, {"frequency_cm-1": 273, "symmetry": "B1u", "allowed_in": "infrared", "gruneisen_parameter": 1.46, "slope_cm-1_per_GPa": 6.0, "kinetic_energy_and_motion": "S 82%, Y 16%; stretches Y–S"}, {"frequency_cm-1": 285, "symmetry": "B1u", "allowed_in": "infrared", "gruneisen_parameter": 0.86, "slope_cm-1_per_GPa": 3.7, "kinetic_energy_and_motion": "S 90%; stretches Y–S"}, {"frequency_cm-1": 293, "symmetry": "B3u", "allowed_in": "infrared", "gruneisen_parameter": 1.01, "slope_cm-1_per_GPa": 4.5, "kinetic_energy_and_motion": "S 88%; stretches Y–S and Ca–S"}, {"frequency_cm-1": 299, "symmetry": "B1u", "allowed_in": "infrared", "gruneisen_parameter": 1.14, "slope_cm-1_per_GPa": 5.1, "kinetic_energy_and_motion": "S 81%; stretches Y–S"}, {"frequency_cm-1": 304, "symmetry": "Ag", "allowed_in": "Raman", "gruneisen_parameter": 1.16, "slope_cm-1_per_GPa": 5.3, "kinetic_energy_and_motion": "S 96%; stretches Y–S"}, {"frequency_cm-1": 304, "symmetry": "B3u", "allowed_in": "infrared", "gruneisen_parameter": 1.04, "slope_cm-1_per_GPa": 4.8, "kinetic_energy_and_motion": "S 83%"}, {"frequency_cm-1": 313, "symmetry": "B3u", "allowed_in": "infrared", "gruneisen_parameter": 1.01, "slope_cm-1_per_GPa": 4.8, "kinetic_energy_and_motion": "S 79%; stretches Y–S"}, {"frequency_cm-1": 315, "symmetry": "B2g", "allowed_in": "Raman", "gruneisen_parameter": 0.97, "slope_cm-1_per_GPa": 4.6, "kinetic_energy_and_motion": "S 76%, Y 19%; stretches Y–S"}, {"frequency_cm-1": 315, "symmetry": "Ag", "allowed_in": "Raman", "gruneisen_parameter": 1.26, "slope_cm-1_per_GPa": 6.0, "kinetic_energy_and_motion": "S 92%; stretches Y–S"}, {"frequency_cm-1": 322, "symmetry": "B2g", "allowed_in": "Raman", "gruneisen_parameter": 1.44, "slope_cm-1_per_GPa": 7.0, "kinetic_energy_and_motion": "S 86%; stretches Y–S"}, {"frequency_cm-1": 330, "symmetry": "B2g", "allowed_in": "Raman", "gruneisen_parameter": 0.9, "slope_cm-1_per_GPa": 4.5, "kinetic_energy_and_motion": "S 71%, Y 25%; stretches Y–S"}, {"frequency_cm-1": 340, "symmetry": "B1u", "allowed_in": "infrared", "gruneisen_parameter": 1.01, "slope_cm-1_per_GPa": 5.2, "kinetic_energy_and_motion": "S 70%, Y 21%; stretches Y–S"}], "bulk_modulus_GPa": 66, "percent_change_of_axes_for_1_percent_of_volume": {"a": 0.32, "b": 0.3, "c": 0.38}}, "structure": {"cell": {"a": 12.997, "b": 3.898, "c": 13.133}, "sites": [["Ca", "4c", 0.1298, 0.25, 0.0819], ["Y", "4c", 0.3541, 0.25, 0.2967], ["Y", "4c", 0.3917, 0.25, 0.9168], ["S", "4c", 0.0288, 0.25, 0.8824], ["S", "4c", 0.2442, 0.25, 0.4744], ["S", "4c", 0.2821, 0.25, 0.737], ["S", "4c", 0.4672, 0.25, 0.1173]], "relaxed_in": "r²SCAN", "starting_structure": "a calculated one from the Materials Project"}, "ground_state": {"method": "r²SCAN", "program": "dft", "energy_above_hull_meV_per_atom": 0, "magnetic_order": "none"}, "notes_on_the_results": {"notes": ["A separate calculation of its harmonic spectrum, by frozen waves, found no imaginary mode at its own wavevectors.", "The remaining notes are on the crystal's structure and ground state.", "Learned potentials relaxed some other structures of this formula and put them higher, and DFT didn't calculate them, so one may still be lower."]}, "run_times": {"this_property": ["r²SCAN relaxation in a fixed cell, 6 runs (28 atoms, 56 k-points): from 25 s (3 steps) to 38 s (4 steps) on 16 vCPUs (AMD EPYC), summing to 3.2 min.", "r²SCAN DFPT Γ-point phonons with their ground state, 3 runs (28 atoms, 24 k-points): 83 to 89 s each on 16 vCPUs (AMD EPYC), summing to 4.3 min.", "Together these used 2.0 vCPU-hours."]}}